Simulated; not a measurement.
{"formula": "Ba2Zn3", "space_group": "R-3m", "property": "electric field gradients and quadrupole couplings", "method": {"name": "r²SCAN", "program": "dft", "known_error": "In our tests on 74 crystals, none a known magnet or with a U, 83 quadrupole couplings lay typically 10% from the measured ones, but small ones can be far off, and in four salts with nearly degenerate d orbitals Fe's Mössbauer splittings were mostly 1.6 to 3 times too large."}, "notes": ["The gradients are for atoms at rest. Vzz is the tensor's principal value of largest size. A coupling is the size of eQVzz/h, for the isotope's tabulated quadrupole moment Q (Stone, IAEA, INDC(NDS)-0833, 2021). A site's number counts its element's sites in the structure's order.", "The gradients are those of the magnetic state, whose order, uneven filling of the orbitals or slight distortion can give a site a gradient or an asymmetry that the structure's symmetry forbids. Where it makes a site's atoms differ, the largest is given. An NQR line leaves out the hyperfine field of that order, which would split it.", "The remaining notes are on the crystal's structure and ground state.", "r²SCAN can give a metal moments that are too large, or that the real one lacks, and can choose the wrong order."], "caution": "Some of these results are doubtful; see the notes after them.", "values": {"sites": {"Ba": {"Vzz_1e21_V_per_m2": -1.36, "asymmetry": 0.0, "isotope": "137Ba", "quadrupole_coupling_size_MHz": 7.75, "highest_NQR_line_MHz": 3.87}, "Zn1": {"Vzz_1e21_V_per_m2": -1.87, "asymmetry": 0.0, "Vzz_axis": "along c", "isotope": "67Zn", "quadrupole_coupling_size_MHz": 5.52, "highest_NQR_line_MHz": 1.66}, "Zn2": {"Vzz_1e21_V_per_m2": 6.94, "asymmetry": 0.0, "Vzz_axis": "along c", "isotope": "67Zn", "quadrupole_coupling_size_MHz": 20.5, "highest_NQR_line_MHz": 6.14}}}, "structure": {"cell": {"a": 4.678, "c": 26.504}, "sites": [["Ba", "6c", 0, 0, 0.4177], ["Zn", "3a", 0, 0, 0], ["Zn", "6c", 0, 0, 0.166]], "relaxed_in": "r²SCAN", "starting_structure": "a calculated one from the Alexandria database"}, "ground_state": {"method": "r²SCAN", "program": "dft", "energy_above_hull_meV_per_atom": 99, "magnetic_order": "antiferromagnetic"}, "notes_on_the_results": {"notes": ["At Ba, a coarser mesh of k-points may change the gradient by up to a quarter, or by 0.04 × 10²¹ V/m² where it is small.", "The remaining notes are on the crystal's structure and ground state.", "The crystal lies 99 meV per atom above another structure of this formula, one from Alexandria in space group Immm."]}, "run_times": {"this_property": ["r²SCAN single point with electric field gradients, 2 runs (10 atoms, spin-polarised): 33 s (675 k-points) and 2.6 min (1,568 k-points) on 16 vCPUs."]}}